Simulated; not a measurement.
{"material": "amorphous B₅₉N₄₁ at 3.486 g/cm³", "nominal_atomic_percent": {"B": 59.0, "N": 41.0}, "how_its_cells_were_made": "Learned potentials (NEPs) cooled 6 melts of about 100 atoms (starting temperature 5100 to 6100 K) at 710 to 850 K/ps, at the stated density. Of several coolings of each, the amorphous one of lowest energy was annealed by the learned potential PET-MAD. The amorphous ones were 3 from NEP89. VASP, in r²SCAN+rVV10 without spin, then relaxed each glass's atoms at 0 K. Springs hindered gas molecules from forming while it was hot. The density is an input. So fast a quench leaves far more dangling bonds than a real film has, and the composition may really crystallise or unmix.", "cells": 3, "density": {"method": "It's an input.", "g_per_cm3": 3.49}, "pressure": {"method": "The static pressure at that density, in r²SCAN+rVV10 by our DFT code.", "known_error": "It was within 1.5 GPa of VASP's in 19 films. It depends on the quench, and isn't a prediction of a deposited film's stress.", "caution": "Some of these results are doubtful; see the notes after them.", "gpa": 42.5, "notes_on_the_results": {"caution": ["At this density the quenched network is strongly compressed, so the values below aren't those of a film that is free of stress."]}}, "thermal_conductivity": {"method": "Calculated by the harmonic theory of Allen and Feldman, in r²SCAN+rVV10 without spin, by our plane-wave PAW DFT code. That relaxed each cell's atoms again at its volume, to 0.003 eV/Å, and found its force constants by perturbation theory, at 500 eV and the k-point (¼, ¼, ¼). They were interpolated to 4×4×4 wavevectors, with the long-ranged forces of the Born charges. A mode's diffusivity sums its couplings to the others by the heat flux, and we gave that sum's delta function a Gaussian's standard deviation of 2.8 meV, which is four spacings of the lower half of the modes. The modes have Bose–Einstein statistics, and the structure is frozen at every temperature. Anharmonicity, the long free paths of sound waves, any electrons' heat and a film's interfaces are left out.", "known_error": "It failed its check, and can read far too low. For 17 films of silicon nitride, silicon and carbon at room temperature, it gave a median 0.7 of the measured value, and 0.4 to 1.0 for eight in ten. It told them apart no better than one constant does. Hydrogenated silicon came out at a third of the measured value, and a bulk diamond-like carbon at under a tenth. Three carbon films read 0.8 to 1.5 at room temperature, and 0.4 to 0.9 at 100 K.", "numerical_tests": "In tests on ten networks' cells, more k-points moved the value at 300 K by 1% or less, and the Born charges' forces by up to 3%. Twice the atoms raised silicon's by 11%. VASP's force constants, with our own sum, agreed within about 1% in one cell.", "cautions": ["Some of these results are doubtful; see the notes after them."], "at_300_k_w_per_m_k": 2.51, "its_standard_error_over_the_cells": 0.1, "by_cell_at_300_k_w_per_m_k": {"1": 2.38, "2": 2.73, "3": 2.42}, "thermal_diffusivity_at_300_k_mm2_per_s": 1.0, "by_temperature_w_per_m_k": {"100 K": 0.503, "150 K": 1.03, "200 K": 1.58, "250 K": 2.08, "300 K": 2.51, "400 K": 3.16, "500 K": 3.59, "600 K": 3.87}, "notes_on_the_results": {"cautions": ["In every cell, halving or doubling the Gaussian changes the value at 300 K by 14 to 19%.", "In every cell, halving or doubling the Gaussian changes the value at 100 K by 44 to 55%."]}}, "minimum_thermal_conductivity": {"method": "Cahill and Pohl's formula, for comparison, with the speeds of sound from Voigt's averages of VASP's r²SCAN+rVV10 elastic constants. For those a learned potential proposed how the ions follow a strain.", "known_error": "For 17 films, the value at 300 K was a median 0.75 of the measured one, and 0.55 to 1.5 for eight in ten. It told them apart no better than one constant does.", "longitudinal_and_transverse_speeds_km_per_s": [15.5, 9.32], "at_300_k_w_per_m_k": 1.9, "at_high_temperature_w_per_m_k": 5.9}, "thermodynamics": {"method": "Our harmonic sums over the same r²SCAN+rVV10 modes of our DFT code, at constant volume.", "known_error": "They weren't checked against measurements. They leave out anharmonicity, expansion, the glass transition and the configurational entropy.", "heat_capacity_j_per_g_k": {"100 K": 0.0623, "150 K": 0.186, "200 K": 0.353, "250 K": 0.538, "300 K": 0.721, "400 K": 1.04, "500 K": 1.28, "600 K": 1.46}, "vibrational_entropy_at_300_k_j_per_k_and_mole_of_atoms": 4.3, "zero_point_energy_mev_per_atom": 158.0}, "vibrations": {"method": "Our sums over the same harmonic r²SCAN+rVV10 modes and Allen–Feldman diffusivities of our DFT code, with the cells pooled. A participation ratio is 1 where all atoms share a mode's energy equally.", "known_error": "They weren't checked against measurements. In four cells of various glasses, VASP's wavenumbers agreed within about 5 cm⁻¹ (root mean square). So small a cell describes the lowest band poorly, and overstates a localised mode's participation ratio.", "columns": ["per cent of the modes", "their mean diffusivity in mm²/s", "per cent of the conductivity at 300 K", "their mean participation ratio at Γ", "per cent of the infrared intensity at Γ, by the Born charges of every cell"], "by_wavenumber_per_cm": {"0 to 100": [0.1, 8.446, 2.0, null, 0.0], "100 to 200": [0.6, 5.539, 9.4, 0.14, 0.4], "200 to 300": [2.5, 2.244, 13.9, 0.32, 1.3], "300 to 400": [5.0, 1.347, 15.1, 0.49, 1.6], "400 to 500": [7.6, 1.053, 15.7, 0.5, 2.2], "500 to 600": [9.6, 0.916, 14.5, 0.54, 2.7], "600 to 700": [10.2, 0.847, 11.7, 0.54, 3.3], "700 to 800": [9.7, 0.76, 7.9, 0.53, 3.9], "800 to 900": [9.3, 0.544, 4.2, 0.46, 7.8], "900 to 1000": [10.4, 0.39, 2.6, 0.42, 12.3], "1000 to 1100": [10.4, 0.294, 1.5, 0.41, 14.7], "1100 to 1200": [10.0, 0.247, 0.9, 0.37, 20.8], "1200 to 1300": [7.3, 0.21, 0.4, 0.3, 14.6], "1300 to 1400": [4.6, 0.127, 0.1, 0.19, 7.9], "1400 to 1500": [2.2, 0.053, 0.0, 0.07, 3.9], "1500 to 1600": [0.4, 0.046, 0.0, 0.04, 1.7], "1600 to 1700": [0.2, 0.008, 0.0, 0.02, 0.9]}}, "dielectric_response": {"method": "Perturbation theory in r²SCAN+rVV10 by our DFT code, on a shifted 2×2×2 mesh, with the ions' part from the harmonic modes at Γ. One soft mode can dominate that part in a cell, so these are medians over every cell.", "known_error": "These weren't checked against measurements, and defect levels in a quenched cell's gap can inflate them. In 16 cells the electronic constant was a median 7% above that of a method in VASP, and the static one 11%.", "electronic_dielectric_constant": 7.13, "static_dielectric_constant": 11.4, "mean_born_charges_e": {"B": 1.48, "N": -2.13}}, "notes_on_the_results": {"remarks": ["3 of the 6 melts ended with crystallites or stacked layers, and are left out."]}, "run_times": ["r²SCAN+rVV10 relaxation, perturbation theory with a field and Allen–Feldman sums in our DFT code, 3 runs (100 atoms): 285 to 308 s each on 16 vCPUs (AMD EPYC)."]}